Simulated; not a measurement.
{"formula": "Dy2O3", "space_group": "P-3m1", "property": "vacancy", "of": {"defect": "Dy vacancy", "charge": 0}, "method": {"name": "r²SCAN supercell, relaxed in a fixed cell", "program": "our DFT code", "known_error": "In 25 pure metals the vacancy's energy was 0.3 eV from the measured one on average and up to 1.1 eV off, and five vacancies other than O's in compounds with a gap were 0.2 to 1.1 eV too low; no alloy or metallic compound was checked, and of magnetic compounds only two oxides, whose O vacancies were 0.3 and 0.9 eV too high."}, "notes": ["Only the neutral defect was calculated, though in a crystal with a gap a charged one may cost less.", "The remaining notes are on the crystal's structure and ground state.", "Dy is calculated as trivalent, with its 4f electrons held in the core, so their moment and levels are left out. Its PAW file is pslibrary's, regenerated with an added f projector that was set by agreement with VASP.", "The gap in r²SCAN is usually too narrow, but the 4f levels that are left out, above all Pr's and Tb's, can really lie inside a wide gap, and make the real one narrower still."], "caution": "The crystal's structure or ground state is in some doubt; see the notes after the results.", "values": {"formation_energy_with_its_atom_put_in_its_element_eV": null, "element_as": null, "change_of_net_moment_without_4f_moments_muB": null}, "structure": {"cell": {"a": 3.656, "c": 5.808}, "sites": [["Dy", "2d", "1/3", "2/3", 0.2491], ["O", "1a", 0, 0, 0], ["O", "2d", "1/3", "2/3", 0.6459]], "relaxed_in": "r²SCAN", "starting_structure": "a calculated one from the Open Quantum Materials Database"}, "ground_state": {"method": "r²SCAN", "program": "our DFT code", "energy_above_hull_meV_per_atom": 44, "magnetic_order_without_4f_moments": "none"}, "notes_on_the_results": {"notes": ["Its energy isn't settled. Of the 54 atoms over 5.1 Å away, it moves 1 by more than the 0.5 Å that is allowed. The largest such move is O's 1.03 Å, so the supercell may be too small for it, or the crystal unstable. In a supercell of 90 atoms that repeats every 11.0 Å, the calculation gave 12.98 eV for the vacancy, against hcp Dy (space group P6_3/mmc; taken without spin, though weak 5d moments would lower that metal by about 20 meV per atom in r²SCAN with 4f frozen). The cell's net moment changed by 1.00 μB. A lone vacancy's energy in this crystal may be very different, so nothing here counts as a value. A learned potential (PET-OMat) gave DFT its first guess. Seven further starting structures for DFT had a new bond between two of the vacancy's anions, or one anion moved into the empty site. One of the first kind gave the lowest form.", "The remaining notes are on the crystal's structure and ground state.", "The crystal lies 44 meV per atom above another structure of this formula, one from the Materials Project in space group Ia-3."]}, "run_times": {"this_property": ["The learned potential PET-OMat, relaxations of a supercell with a vacancy (89 atoms, 1 defect position): 40 s on 16 vCPUs (Intel Xeon).", "Our DFT code, r²SCAN relaxation in a fixed cell, 14 runs (89 atoms, 9 k-points): from 59 s (9 steps) to 5.0 min (spin-polarised, 18 steps) on 16 vCPUs, summing to 30 min.", "Our DFT code, r²SCAN single point, 15 runs (89 atoms, 9 k-points, spin-polarised): 42 to 98 s each on 16 vCPUs, summing to 16 min.", "Our DFT code, r²SCAN single point, 2 runs (5 atoms): 10 s (162 k-points) and 13 s (324 k-points) on 4 vCPUs (AMD EPYC).", "Our DFT code, r²SCAN relaxation in a fixed cell, 7 runs (9 k-points): from 71 s (90 atoms, 9 steps) to 3.0 min (89 atoms, spin-polarised, 9 steps) on 16 vCPUs (AMD EPYC), summing to 16 min.", "Our DFT code, r²SCAN single point, 7 runs (89 atoms, spin-polarised): from 59 s (9 k-points) to 1.7 min (18 k-points) on 16 vCPUs (AMD EPYC), summing to 8.3 min.", "Together these used 19 vCPU-hours.", "Its runs, timed or not, include those on the perfect crystal, but not any shared ones behind its element's energy."]}}